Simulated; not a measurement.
{"formula": "Rh", "space_group": "Fm-3m", "property": "sound speeds, the Debye temperature, and rough estimates of the thermal conductivity", "method": {"name": "Christoffel's equation for sound, starting from the crystal as relaxed in r²SCAN+rVV10", "program": "dft", "run_in": "r²SCAN+rVV10", "by_quantity": ["Debye temperature, longitudinal speed of sound, transverse speed of sound: r²SCAN+rVV10, from the elastic constants"], "in_general": "The elastic constants, from strained cells in the ground state's own method, give the speeds and the Debye temperature. Cahill's model gives the conductivity of a glass, and Slack's formula a rough one for the crystal, with no scattering calculated and the anharmonicity guessed from Poisson's ratio. In our test on 51 measured crystals, with r²SCAN's elastic constants, Slack's was typically off by a factor of 2.6, either way. The ground state's own program gives the stresses. Our own scripts fit the elastic constants to them, and apply the published formulas."}, "structure": {"cell": {"a": 3.788}, "sites": [["Rh", "4a", 0, 0, 0]], "relaxed_in": "r²SCAN+rVV10", "starting_structure": "a measured one from the Crystallography Open Database"}, "values": {"longitudinal_sound_speed_of_a_polycrystal_in_km/s": 6.43, "shear_sound_speed_of_a_polycrystal_in_km/s": 3.67, "Debye_mean_of_the_sound_speeds_in_km/s": 4.06, "highest_sound_speed_in_any_direction_in_km/s": 6.72, "lowest_sound_speed_in_any_direction_in_km/s": 3.17, "acoustic_impedance_of_a_polycrystal_in_MRayl": 80.9, "Debye_temperature_from_the_elastic_constants_in_K": 506, "least_lattice_thermal_conductivity_at_300_K_by_Cahill's_model_in_W/(m_K)": 1.13, "lattice_thermal_conductivity_at_300_K_by_Slack's_formula_in_W/(m_K)": null}, "notes_on_the_results": {"notes": ["Sound, from the elastic constants by the DFT code's r²SCAN+rVV10: in a polycrystal 6.43 km/s lengthwise and 3.67 in shear, from a bulk modulus of 295 GPa, a shear modulus of 169 GPa and a density of 12.58 g/cm³. Its acoustic impedance is 80.9 MRayl.", "The three waves' speeds in km/s are 6.07, 4.04 and 4.04 along a. Over all directions they range from 3.17 to 6.72.", "Debye temperature: 506 K, from a mean speed of 4.06 km/s, which is over the single crystal's directions and weights the slowest waves most.", "Cahill's model gives 1.13 W/(m K) at 300 K for the conductivity that its lattice would have as a glass, which is roughly the least that it could have.", "In r²SCAN+rVV10 it is a metal, whose electrons carry and scatter heat, so Slack's estimate is left out."]}, "run_times": {"this_calculation": ["r²SCAN+rVV10 relaxation in a fixed cell for the elastic constants, 2 runs (1 atom, 30×30×30 k-mesh, 1 step): 8 to 13 s each on 16 vCPUs (AMD EPYC)."]}}